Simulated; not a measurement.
{"formula": "CsPaTe2Cl", "space_group": "P2_1/m", "property": "magnetic ordering temperature, exchange couplings and magnons", "method": {"name": "r²SCAN linear response, with a classical Monte Carlo", "program": "The DFT code and UppASD 6.0.2", "known_error": "Our tests had too few crystals with such spins to give its error."}, "notes": ["These values belong to the calculated collinear order, which may well not be the real one, and another order would have others.", "The spins are turned slightly, with all the electrons free to relax, and the energy is mapped on E = −Σ J e·e over pairs of unit vectors, so a positive J favours parallel spins.", "The response is on a k-mesh of 36 points, with 212 empty bands and a smearing of 0.05 eV.", "The Curie–Weiss temperature is much rougher than an ordering temperature, and can have the wrong sign where couplings compete.", "With the same couplings, quantum spins S would have mean-field and Curie–Weiss temperatures (S + 1)/S times as large as these classical ones.", "The remaining notes are on the crystal's structure and ground state.", "Few compounds of Pa have been made, so a missing competing phase is likelier than usual.", "A partly filled 5f shell has several states in r²SCAN, and a calculation can end in one that is up to 0.1 eV per atom above the lowest, with another gap and another ranking of the magnetic orders.", "r²SCAN puts the filled 5f levels of protactinium too high and the empty ones too low, so the real gap may be much wider than r²SCAN's.", "With spin–orbit coupling a gap in r²SCAN+rVV10 is usually too narrow, so it needn't be nearer the real one than the gap without.", "r²SCAN+rVV10 can choose the wrong magnetic order, or give one to a crystal that really has none."], "caution": "Some of these results are doubtful; see the notes after them.", "structure": {"cell": {"a": 9.495, "b": 4.522, "c": 9.856, "beta": 110.02}, "sites": [["Cs", "2e", 0.1798, 0.25, 0.2835], ["Pa", "2e", 0.3481, 0.25, 0.8026], ["Te", "2e", 0.6064, 0.25, 0.3825], ["Te", "2e", 0.6949, 0.25, 0.9904], ["Cl", "2e", 0.0597, 0.25, 0.6607]], "relaxed_in": "r²SCAN+rVV10", "starting_structure": "a calculated one from the Alexandria database"}, "values": {"neel_temperature_K": null}, "ground_state": {"method": "r²SCAN+rVV10", "program": "dft", "energy_above_hull_meV_per_atom": 22, "magnetic_order": "antiferromagnetic"}, "notes_on_the_results": {"notes": ["Because of the f moments of Pa, none of the figures below is given as a value.", "In this calculation it is an insulator. Its spins are Pa 1.02 μB, with what they induce around them. Spin–orbit coupling is left out, and the functional describes the f moments of Pa badly, so what follows may be far from the truth.", "The chief couplings in meV, each with the first atom's number of such neighbours and how their spins lie: Pa–Pa −1.54 (2 at 4.52 Å, opposed), −0.23 (1 at 4.57 Å, opposed), −0.15 (1 at 4.57 Å, parallel), −0.17 (2 at 9.04 Å, parallel), 0.00 (2 at 9.04 Å, half opposed), −0.13 (2 at 10.08 Å, half opposed).", "All of one atom's couplings add up to: Pa +2.89 meV. In such a sum each counts as positive where it favours this order. The model fades them out between 7 and 14 Å, and each sum is of the faded ones, though the chief couplings are given whole. Pairs that the crystal's symmetry relates have different couplings in this order, which no Heisenberg model on a rigid lattice would give. The couplings are therefore averaged for all but the magnons, and then add up to: Pa +2.81 meV. In the model, parallel spins lie 3.4 meV per spin above this order, with the structure held.", "Cooled in UppASD, the model ends in a spiral or canted state, 0.03 meV per spin below this order. That gain is 2.1% of the cooled state's energy. In that state the Pa–Pa pairs at 4.57 Å that are parallel in this order have a mean cosine of −0.12, and the Pa–Pa pairs at 4.57 Å that are opposed in this order have a mean cosine of −0.12.", "In a classical Monte Carlo (UppASD) the cooled state orders at 1.3 K, against 11 K in mean field. That state isn't the collinear order that was calculated. Its couplings of over a twentieth of the strongest join the spins only into chains. The Monte Carlo's figure then rests on what little holds the order together, and on the shape of the sample that was simulated, so it isn't given as a value. Whether and where the real crystal orders would also depend on quantum fluctuations and on the anisotropy, which is left out. The Curie–Weiss temperature is −15 K for these classical spins.", "In our tests this response put near neighbours' couplings up to about 4 meV too far in favour of the order that it started from. With couplings as weak as these, that can decide whether the order is stable, and raise its temperature and its magnons' energies and speeds.", "The remaining notes are on the crystal's structure and ground state.", "The crystal's relaxation moved far from the starting structure.", "The ground state's moments on protactinium are the spins alone, without the orbital moments that spin–orbit coupling brings. The real moments on protactinium, and their order, may be quite different, or they may vanish."]}, "run_times": {"this_property": ["r²SCAN single point (20 atoms, 3×3×3 k-mesh, spin-polarised, light settings): 31 s on 16 vCPUs (Intel Xeon).", "r²SCAN single point with exchange couplings (20 atoms, 36 k-points, spin-polarised): 15 min on 32 vCPUs (Intel Xeon).", "UppASD, classical Heisenberg Monte Carlo temperature scan with the model's ground state and spin waves (4 spins and 120 couplings per cell, supercells of some thousands of spins): 31 s on 16 vCPUs (Intel Xeon).", "Together these used 8.1 vCPU-hours."]}}